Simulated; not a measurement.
{"formula": "CeHg2In3Cl6", "space_group": "C2/m", "property": "magnetic ground state among collinear orders", "method": {"name": "r²SCAN+U (U = 1 eV on Ce)", "program": "dft", "known_error": "On oxides and halides of Ce and uranium we have tested it on only two measured magnets, which are too few to give its error."}, "notes": ["The moments are spins alone, and a site's is that within a sphere whose radius is about 0.4 of its atom's shortest bond.", "The values with spin–orbit coupling rest on a further run, with no atom moved and the spins started along c. All the others leave it out. A small change in Ce's spin doesn't show that the coupling matters little.", "The ground state's two gaps alone don't show whether spin–orbit coupling has inverted the bands."], "caution": "Some of these results are doubtful; see the notes after them.", "structure": {"cell": {"a": 15.646, "b": 7.92, "c": 6.414, "beta": 88.33}, "sites": [["Ce", "2a", 0, 0, 0], ["Hg", "4i", 0.3538, 0, 0.7645], ["In", "2d", 0, 0.5, 0.5], ["In", "4e", 0.25, 0.25, 0], ["Cl", "4i", 0.1419, 0, 0.2493], ["Cl", "8j", 0.0849, 0.25, 0.7711]], "relaxed_in": "r²SCAN+U (U = 1 eV on Ce)", "starting_structure": "a calculated one from the Alexandria database"}, "values": {"magnetic_order": "ferromagnetic", "kind_of_order_is_decided_in_this_method": false, "net_moment_μB_per_formula_unit": 1.0, "magnetisation_T": 0.029, "site_moments_μB": {"Ce": 0.99}, "with_spin_orbit": {"sizes_of_spin_moments_μB": {"Ce": 0.98}, "net_spin_moment_μB_per_formula_unit": 0.99}, "without_it_on_the_same_k_points": {"sizes_of_spin_moments_μB": {"Ce": 0.99}, "net_spin_moment_μB_per_formula_unit": 1.0}, "list_of_orders": [{"order": "spins opposed in half of the Ce–Ce pairs at 6.42 Å, none at 7.92 Å and half at 8.77 Å", "energy_meV_per_magnetic_atom": -0.2}, {"order": "spins opposed in none of the Ce–Ce pairs at 6.42 Å, all at 7.92 Å and half at 8.77 Å", "energy_meV_per_magnetic_atom": -0.1}, {"order": "spins opposed in none of the Ce–Ce pairs at 6.42 Å, none at 7.92 Å and all at 8.77 Å", "energy_meV_per_magnetic_atom": -0.1}, {"order": "spins opposed in all of the Ce–Ce pairs at 6.42 Å, all at 7.92 Å and half at 8.77 Å", "energy_meV_per_magnetic_atom": -0.1}, {"order": "parallel spins", "energy_meV_per_magnetic_atom": 0}]}, "ground_state": {"method": "r²SCAN+U", "program": "dft", "energy_above_hull_meV_per_atom": 71}, "notes_on_the_results": {"notes": ["By their coarse meshes of k-points, the list's energies can be several meV off.", "The magnetic order is undecided, since the lowest states are too close to rank with confidence. One of them has opposed spins and no net moment, and the values are for another.", "This is the lowest state found from 12 collinear starts. The list's distances and energies, per Ce, are from rougher runs with fewer k-points, on the structure relaxed from parallel spins. With the two compared states relaxed and with the full k-points, the best other state lies within 0.1 meV per Ce of it. The list leaves out further states, from 0.0 up.", "The electrons with a U may settle in several states, and this is the lowest that a search found in this cell. The moment on Ce is the spin alone, without the orbital moment, which opposes the spin and is usually larger. A run that starts from free atoms' orbitals, with high parallel spins, ends instead in an insulator. That lies 18 meV per atom above the lowest state that a search of the orbitals finds, with both on a starting guess that a learned potential had relaxed and DFT hadn't.", "The crystal comes out as a metal with its U, which suits insulators: a U favours moments, and an order of charges or orbitals that would open a gap can be missed."]}}